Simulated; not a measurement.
{"formula": "MgSiP2", "space_group": "I-42d", "property": "the gap in a hybrid made for molecules, with unscreened exchange at long range", "method": {"name": "a long-range corrected hybrid, starting from the crystal as relaxed in r²SCAN", "program": "dft", "settings": {"hybrid": "CAM-B3LYP"}, "run_in": "CAM-B3LYP", "as_run": ["The DFT code calculated the crystal as relaxed in r²SCAN, with no atom moved, in CAM-B3LYP, which has 19% exact exchange at short range and 65% at long range, with parameters fitted to molecules."], "in_general": "CAM-B3LYP (Yanai et al., 2004) and LC-ωPBE (Vydrov and Scuseria, 2006) lack a crystal's screening. Spin–orbit coupling and zero-point motion are left out. Allowing for those, in our tests CAM-B3LYP's gaps were 1 to 3 eV too wide in semiconductors and main-group oxides, and LC-ωPBE's 4 to 5, reaching 5 and 7 with partly filled d shells. CAM-B3LYP was within about 1 eV in alkali halides and alkaline-earth fluorides. The DFT code gives the levels and the moments. Our own scripts find the band edges, taking levels between the k-mesh's points from a like hybrid of shorter range."}, "notes": ["The DFT code calculated the crystal as relaxed in r²SCAN, with no atom moved, in CAM-B3LYP, which has 19% exact exchange at short range and 65% at long range, with parameters fitted to molecules."], "values": {"band_gap_by_CAM-B3LYP_in_eV": 4.77}, "structure": {"cell": {"a": 5.721, "c": 10.195}, "sites": [["Mg", "4a", 0, 0, 0], ["Si", "4b", 0, 0, 0.5], ["P", "8d", 0.2927, 0.25, 0.125]], "relaxed_in": "r²SCAN", "starting_structure": "a calculated one from the Open Quantum Materials Database"}, "notes_on_the_results": {"notes": ["Band gap (CAM-B3LYP): 4.77 eV, direct, at Γ. r²SCAN's own gap is 1.62 eV, and direct."]}, "run_times": {"this_calculation": ["CAM-B3LYP single point (8 atoms, 75 k-points): 14 s on 16 vCPUs (AMD EPYC).", "The DFT code, double-range-separated hybrid single point with band energies (8 atoms, 75 k-points, bands at 3 k-points): 40 s on 16 vCPUs (AMD EPYC).", "Together these used 14 vCPU-minutes."]}}